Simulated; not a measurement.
{"formula": "AgGa8Al6", "space_group": "P-3", "property": "relaxed structure and formation energy", "method": {"name": "r²SCAN", "program": "dft", "known_error": "On alloys and other crystals with few anions or none in our tests, it missed measured formation enthalpies by 0.05 eV per atom and volumes by 1.5% on average. Its competing phases and elements may have used any of our builds. Put on one zero, their energies agreed within 0.13 meV per atom in nine of ten, but about one magnetic run in fifty ended in another state."}, "notes": ["A learned potential took the relaxation's first steps, and DFT finished it. No distortion of lower symmetry was looked for, except any that an order of spins or orbitals brings, so the crystal may be unstable against one.", "The hull is built from a list of measured and predicted phases of these elements, in the same method. Most of those were relaxed by a learned potential and then loosely by DFT, which in a few left the potential's cell as it was.", "In our tests the cohesive energies of 22 transition metals missed by 0.4 eV per atom on average, and a compound carries its elements' errors in proportion.", "The states at the Fermi level are averaged over about 0.1 eV.", "A label such as Ga1 counts that element's sites, in the structure's order.", "The formation energy is relative to fcc Ag, α-Ga and fcc Al.", "Our list of phases has no other structure of this formula, so none was compared."], "structure": {"cell": {"a": 7.071, "c": 6.268}, "sites": [["Ag", "1a", 0, 0, 0], ["Ga", "2d", "1/3", "2/3", 0.1098], ["Ga", "6g", 0.0247, 0.3441, 0.394], ["Al", "6g", 0.0527, 0.3708, 0.8321]], "relaxed_in": "r²SCAN", "before_relaxation": {"source": "a calculated one from the Alexandria database", "space_group": "P-3", "cell": {"a": 7.133, "c": 6.382}, "sites": [["Ag", "1a", 0, 0, 0], ["Ga", "2d", "1/3", "2/3", 0.1275], ["Ga", "6g", 0.026, 0.3392, 0.3917], ["Al", "6g", 0.0606, 0.3774, 0.8407]]}}, "values": {"formation_energy_eV_per_atom": 0.116, "energy_above_hull_meV_per_atom": 122, "cohesive_energy_eV_per_atom": 3.03, "band_gap_eV": 0.0, "states_at_fermi_level_per_eV_per_atom": 0.3, "unenhanced_sommerfeld_coefficient_mJ_per_K2_per_mol_of_atoms": 0.71, "density_g_per_cm3": 5.06, "volume_Å3_per_atom": 18.09, "magnetic_order": "none", "dimensions_of_bonding": 3, "is_polar": false, "nearest_neighbours_Å": {"Ga–Al": 2.63, "Ag–Al": 2.67}, "neighbours": {"Ag": "6 Al at 2.67 Å and 6 Ga at 3.41 Å", "Ga1": "6 Al (3 at 2.63 and 3 at 2.68 Å) and 3 Ga at 2.86 Å", "Ga2": "4 Al at 2.67 to 2.91 Å, 4 Ga (2 at 2.70, 1 at 2.74 and 1 at 2.86 Å) and 1 Ag at 3.41 Å", "Al": "6 Ga at 2.63 to 2.91 Å, 1 Ag at 2.67 Å and 3 Al (1 at 3.11 and 2 at 3.24 Å)"}, "lowest_mixture_of_other_formulas": [{"formula": "Ga", "share_of_atoms": 0.533}, {"formula": "Al", "share_of_atoms": 0.333}, {"formula": "AgAl", "space_group": "Pmmn", "share_of_atoms": 0.133, "formation_energy_eV_per_atom": -0.043, "structure_is_from": "Alexandria"}], "energy_above_that_mixture_meV_per_atom": 122}, "notes_on_the_results": {"notes": ["No moments survive from a start with parallel spins."]}, "run_times": {"relaxation_and_ground_state": ["The learned potential PET-MAD, first guess at the structure, which DFT may not use (15 atoms): 12 s on 4 vCPUs (AMD EPYC).", "r²SCAN single point, 2 runs (15 atoms): 14 s (150 k-points, light settings) and 20 s (4×4×4 k-mesh, spin-polarised) on 4 vCPUs (Intel Xeon).", "r²SCAN single point, 2 runs (15 atoms): 6 s (150 k-points, spin-polarised, light settings) and 13 s (392 k-points) on 16 vCPUs.", "r²SCAN relaxation, 2 runs (15 atoms): 20 s (150 k-points, 8 steps) and 56 s (392 k-points, 6 steps) on 16 vCPUs (Intel Xeon).", "r²SCAN single point with band energies (15 atoms, 180 k-points, bands at 175 k-points): 16 s on 16 vCPUs (Intel Xeon).", "Together these used 33 vCPU-minutes."]}}